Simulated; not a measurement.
{"formula": "Na2TiSi4O11", "space_group": "I4/m", "property": "infrared spectrum", "method": {"name": "r²SCAN, from the harmonic vibrations at Γ and the Born charges", "program": "dft", "known_error": "In our tests of r²SCAN on 200 measured infrared and Raman lines of 41 crystals, half of the frequencies were within 1.6% and nine in ten within 7%, soft ones worst, but no intensity was compared with a measurement."}, "notes": ["By symmetry, the optical modes are 14Ag + 13Bg + 12Eg, seen in Raman spectra alone; 13Au + 15Eu, seen in infrared spectra alone; and 11Bu, seen in neither.", "Only a few kinds of bond are examined in naming a mode's motion, so it may also stretch others.", "The lines are at their harmonic, transverse frequencies, and a negative one is imaginary. Stability away from Γ wasn't calculated. Intensities are areas, averaged over directions and for a mole of the formula as it's written. A relative one has the largest as 100, and is null where symmetry forbids the line. Brackets give the direction of the field that is absorbed. Only the main shares of the kinetic energy are given.", "The remaining notes are on the crystal's structure and ground state.", "In a wide-gap oxide of Ti, V, Nb, Ta, Mo or W, the gap in r²SCAN is typically 0 to 15% below the measured edge of absorption, by our tests."], "caution": "Some of these results are doubtful; see the notes after them.", "structure": {"cell": {"a": 10.745, "c": 7.806}, "sites": [["Na", "8h", 0.1286, 0.1835, 0], ["Ti", "4e", 0, 0, 0.2564], ["Si", "16i", 0.012, 0.6914, 0.3078], ["O", "2a", 0, 0, 0], ["O", "2b", 0, 0, 0.5], ["O", "8h", 0.1968, 0.5444, 0], ["O", "16i", 0.0511, 0.8225, 0.2315], ["O", "16i", 0.0973, 0.3683, 0.1876]], "relaxed_in": "r²SCAN", "starting_structure": "a measured one from the Crystallography Open Database"}, "values": {"infrared_active_lines": 28, "strongest_line_cm-1": null, "as_calculated_for_the_unstable_structure": {"strongest_line_cm-1": 1012, "its_intensity_km_per_mol": 5518, "total_intensity_km_per_mol": 19079, "highest_polar_longitudinal_frequency_cm-1": 1169, "lines": [{"frequency_cm-1": -390, "symmetry": "Au (∥ c)", "relative_intensity": 90, "raman_active": false, "kinetic_energy": "Ti 55%, O 45%"}, {"frequency_cm-1": 91, "symmetry": "Ag", "relative_intensity": null, "raman_active": true, "kinetic_energy": "O 47%, Si 28%, Na 25%"}, {"frequency_cm-1": 114, "symmetry": "Au (∥ c)", "relative_intensity": 0, "raman_active": false, "kinetic_energy": "O 86%"}, {"frequency_cm-1": 124, "symmetry": "Bg", "relative_intensity": null, "raman_active": true, "kinetic_energy": "O 58%, Na 34%"}, {"frequency_cm-1": 124, "symmetry": "Eu (⊥ c)", "relative_intensity": 2, "raman_active": false, "kinetic_energy": "Na 77%, O 16%"}, {"frequency_cm-1": 125, "symmetry": "Ag", "relative_intensity": null, "raman_active": true, "kinetic_energy": "Na 72%, O 20%"}, {"frequency_cm-1": 133, "symmetry": "Eg", "relative_intensity": null, "raman_active": true, "kinetic_energy": "O 60%, Si 29%"}, {"frequency_cm-1": 146, "symmetry": "Eu (⊥ c)", "relative_intensity": 0, "raman_active": false, "kinetic_energy": "O 82%"}, {"frequency_cm-1": 150, "symmetry": "Bg", "relative_intensity": null, "raman_active": true, "kinetic_energy": "Na 68%, O 28%"}, {"frequency_cm-1": 163, "symmetry": "Bg", "relative_intensity": null, "raman_active": true, "kinetic_energy": "O 81%, Si 16%"}, {"frequency_cm-1": 171, "symmetry": "Ag", "relative_intensity": null, "raman_active": true, "kinetic_energy": "O 76%"}, {"frequency_cm-1": 177, "symmetry": "Eg", "relative_intensity": null, "raman_active": true, "kinetic_energy": "Na 60%, O 15%"}, {"frequency_cm-1": 190, "symmetry": "Bu", "relative_intensity": null, "raman_active": false, "kinetic_energy": "O 69%, Si 27%"}, {"frequency_cm-1": 191, "symmetry": "Bu", "relative_intensity": null, "raman_active": false, "kinetic_energy": "Na 82%"}, {"frequency_cm-1": 192, "symmetry": "Eu (⊥ c)", "relative_intensity": 2, "raman_active": false, "kinetic_energy": "Na 52%, O 31%"}, {"frequency_cm-1": 194, "symmetry": "Eg", "relative_intensity": null, "raman_active": true, "kinetic_energy": "O 52%, Si 36%"}, {"frequency_cm-1": 200, "symmetry": "Au (∥ c)", "relative_intensity": 0, "raman_active": false, "kinetic_energy": "Na 65%, O 21%"}, {"frequency_cm-1": 204, "symmetry": "Ag", "relative_intensity": null, "raman_active": true, "kinetic_energy": "Na 85%"}, {"frequency_cm-1": 205, "symmetry": "Bg", "relative_intensity": null, "raman_active": true, "kinetic_energy": "Na 89%"}, {"frequency_cm-1": 215, "symmetry": "Au (∥ c)", "relative_intensity": 3, "raman_active": false, "kinetic_energy": "O 75%"}, {"frequency_cm-1": 230, "symmetry": "Eu (⊥ c)", "relative_intensity": 0, "raman_active": false, "kinetic_energy": "O 53%, Na 39%"}, {"frequency_cm-1": 232, "symmetry": "Bu", "relative_intensity": null, "raman_active": false, "kinetic_energy": "O 61%, Si 26%"}, {"frequency_cm-1": 245, "symmetry": "Eu (⊥ c)", "relative_intensity": 1, "raman_active": false, "kinetic_energy": "O 87%"}, {"frequency_cm-1": 249, "symmetry": "Eg", "relative_intensity": null, "raman_active": true, "kinetic_energy": "O 48%, Ti 28%"}, {"frequency_cm-1": 267, "symmetry": "Bg", "relative_intensity": null, "raman_active": true, "kinetic_energy": "O 77%, Si 22%"}, {"frequency_cm-1": 275, "symmetry": "Ag", "relative_intensity": null, "raman_active": true, "kinetic_energy": "O 97%"}, {"frequency_cm-1": 286, "symmetry": "Au (∥ c)", "relative_intensity": 3, "raman_active": false, "kinetic_energy": "O 66%, Na 18%"}, {"frequency_cm-1": 304, "symmetry": "Eg", "relative_intensity": null, "raman_active": true, "kinetic_energy": "O 63%, Ti 24%"}, {"frequency_cm-1": 307, "symmetry": "Bu", "relative_intensity": null, "raman_active": false, "kinetic_energy": "O 75%, Si 25%"}, {"frequency_cm-1": 323, "symmetry": "Ag", "relative_intensity": null, "raman_active": true, "kinetic_energy": "O 73%, Si 19%"}, {"frequency_cm-1": 324, "symmetry": "Bg", "relative_intensity": null, "raman_active": true, "kinetic_energy": "O 72%, Si 26%"}, {"frequency_cm-1": 324, "symmetry": "Eu (⊥ c)", "relative_intensity": 13, "raman_active": false, "kinetic_energy": "O 72%, Ti 22%"}, {"frequency_cm-1": 329, "symmetry": "Au (∥ c)", "relative_intensity": 2, "raman_active": false, "kinetic_energy": "O 59%, Si 35%"}, {"frequency_cm-1": 336, "symmetry": "Eg", "relative_intensity": null, "raman_active": true, "kinetic_energy": "O 80%"}, {"frequency_cm-1": 338, "symmetry": "Eu (⊥ c)", "relative_intensity": 6, "raman_active": false, "kinetic_energy": "O 79%"}, {"frequency_cm-1": 361, "symmetry": "Bg", "relative_intensity": null, "raman_active": true, "kinetic_energy": "O 85%"}, {"frequency_cm-1": 378, "symmetry": "Eu (⊥ c)", "relative_intensity": 4, "raman_active": false, "kinetic_energy": "O 85%"}, {"frequency_cm-1": 399, "symmetry": "Bu", "relative_intensity": null, "raman_active": false, "kinetic_energy": "O 52%, Si 46%"}, {"frequency_cm-1": 404, "symmetry": "Ag", "relative_intensity": null, "raman_active": true, "kinetic_energy": "O 60%, Ti 28%"}, {"frequency_cm-1": 404, "symmetry": "Au (∥ c)", "relative_intensity": 0, "raman_active": false, "kinetic_energy": "O 76%, Si 18%"}, {"frequency_cm-1": 419, "symmetry": "Bg", "relative_intensity": null, "raman_active": true, "kinetic_energy": "O 88%"}, {"frequency_cm-1": 428, "symmetry": "Eu (⊥ c)", "relative_intensity": 12, "raman_active": false, "kinetic_energy": "O 86%"}, {"frequency_cm-1": 444, "symmetry": "Eu (⊥ c)", "relative_intensity": 14, "raman_active": false, "kinetic_energy": "O 91%"}, {"frequency_cm-1": 444, "symmetry": "Eg", "relative_intensity": null, "raman_active": true, "kinetic_energy": "O 64%, Si 31%"}, {"frequency_cm-1": 447, "symmetry": "Bu", "relative_intensity": null, "raman_active": false, "kinetic_energy": "O 82%, Si 18%"}, {"frequency_cm-1": 464, "symmetry": "Ag", "relative_intensity": null, "raman_active": true, "kinetic_energy": "O 40%, Si 36%, Ti 24%"}, {"frequency_cm-1": 474, "symmetry": "Bg", "relative_intensity": null, "raman_active": true, "kinetic_energy": "O 82%, Si 18%"}, {"frequency_cm-1": 506, "symmetry": "Ag", "relative_intensity": null, "raman_active": true, "kinetic_energy": "O 63%, Ti 30%"}, {"frequency_cm-1": 507, "symmetry": "Au (∥ c)", "relative_intensity": 10, "raman_active": false, "kinetic_energy": "O 68%, Si 31%"}, {"frequency_cm-1": 517, "symmetry": "Bu", "relative_intensity": null, "raman_active": false, "kinetic_energy": "O 87%"}, {"frequency_cm-1": 521, "symmetry": "Eu (⊥ c)", "relative_intensity": 0, "raman_active": false, "kinetic_energy": "O 56%, Si 27%, Ti 17%"}, {"frequency_cm-1": 522, "symmetry": "Eg", "relative_intensity": null, "raman_active": true, "kinetic_energy": "O 56%, Si 27%, Ti 17%"}, {"frequency_cm-1": 529, "symmetry": "Ag", "relative_intensity": null, "raman_active": true, "kinetic_energy": "O 95%"}, {"frequency_cm-1": 579, "symmetry": "Ag", "relative_intensity": null, "raman_active": true, "kinetic_energy": "O 54%, Si 46%"}, {"frequency_cm-1": 583, "symmetry": "Bu", "relative_intensity": null, "raman_active": false, "kinetic_energy": "Si 57%, O 43%"}, {"frequency_cm-1": 644, "symmetry": "Au (∥ c)", "relative_intensity": 0, "raman_active": false, "kinetic_energy": "O 94%"}, {"frequency_cm-1": 652, "symmetry": "Eu (⊥ c)", "relative_intensity": 19, "raman_active": false, "kinetic_energy": "O 51%, Si 46%"}, {"frequency_cm-1": 677, "symmetry": "Eg", "relative_intensity": null, "raman_active": true, "kinetic_energy": "Si 61%, O 39%"}, {"frequency_cm-1": 754, "symmetry": "Bg", "relative_intensity": null, "raman_active": true, "kinetic_energy": "Si 50%, O 50%"}, {"frequency_cm-1": 767, "symmetry": "Au (∥ c)", "relative_intensity": 5, "raman_active": false, "kinetic_energy": "Si 77%, O 23%", "motion": "stretches Si–O"}, {"frequency_cm-1": 790, "symmetry": "Ag", "relative_intensity": null, "raman_active": true, "kinetic_energy": "Si 79%, O 21%", "motion": "stretches Si–O"}, {"frequency_cm-1": 813, "symmetry": "Eu (⊥ c)", "relative_intensity": 4, "raman_active": false, "kinetic_energy": "Si 75%, O 25%", "motion": "stretches Si–O"}, {"frequency_cm-1": 835, "symmetry": "Bg", "relative_intensity": null, "raman_active": true, "kinetic_energy": "Si 72%, O 27%", "motion": "stretches Si–O"}, {"frequency_cm-1": 994, "symmetry": "Eg", "relative_intensity": null, "raman_active": true, "kinetic_energy": "O 65%, Si 35%", "motion": "stretches Si–O"}, {"frequency_cm-1": 1006, "symmetry": "Bu", "relative_intensity": null, "raman_active": false, "kinetic_energy": "O 77%, Si 23%", "motion": "stretches Si–O"}, {"frequency_cm-1": 1012, "symmetry": "Eu (⊥ c)", "relative_intensity": 100, "raman_active": false, "kinetic_energy": "O 61%, Si 39%", "motion": "stretches Si–O"}, {"frequency_cm-1": 1012, "symmetry": "Ag", "relative_intensity": null, "raman_active": true, "kinetic_energy": "O 78%, Si 22%", "motion": "stretches Si–O"}, {"frequency_cm-1": 1013, "symmetry": "Bg", "relative_intensity": null, "raman_active": true, "kinetic_energy": "O 60%, Si 40%", "motion": "stretches Si–O"}, {"frequency_cm-1": 1018, "symmetry": "Au (∥ c)", "relative_intensity": 21, "raman_active": false, "kinetic_energy": "O 86%", "motion": "stretches Si–O"}, {"frequency_cm-1": 1021, "symmetry": "Eg", "relative_intensity": null, "raman_active": true, "kinetic_energy": "O 77%, Si 23%", "motion": "stretches Si–O"}, {"frequency_cm-1": 1022, "symmetry": "Bu", "relative_intensity": null, "raman_active": false, "kinetic_energy": "O 64%, Si 36%", "motion": "stretches Si–O"}, {"frequency_cm-1": 1025, "symmetry": "Au (∥ c)", "relative_intensity": 4, "raman_active": false, "kinetic_energy": "O 81%, Si 19%", "motion": "stretches Si–O"}, {"frequency_cm-1": 1083, "symmetry": "Bg", "relative_intensity": null, "raman_active": true, "kinetic_energy": "O 82%, Si 18%", "motion": "stretches Si–O"}, {"frequency_cm-1": 1093, "symmetry": "Eu (⊥ c)", "relative_intensity": 12, "raman_active": false, "kinetic_energy": "O 78%, Si 22%", "motion": "stretches Si–O"}, {"frequency_cm-1": 1115, "symmetry": "Eg", "relative_intensity": null, "raman_active": true, "kinetic_energy": "O 80%, Si 19%", "motion": "stretches Si–O"}, {"frequency_cm-1": 1118, "symmetry": "Au (∥ c)", "relative_intensity": 14, "raman_active": false, "kinetic_energy": "O 74%, Si 25%", "motion": "stretches Si–O"}, {"frequency_cm-1": 1118, "symmetry": "Bu", "relative_intensity": null, "raman_active": false, "kinetic_energy": "O 79%, Si 21%", "motion": "stretches Si–O"}, {"frequency_cm-1": 1128, "symmetry": "Ag", "relative_intensity": null, "raman_active": true, "kinetic_energy": "O 63%, Si 37%", "motion": "stretches Si–O"}]}}, "ground_state": {"method": "r²SCAN", "program": "dft", "energy_above_hull_meV_per_atom": 11, "magnetic_order": "none"}, "notes_on_the_results": {"notes": ["The second strongest line, at 390i cm⁻¹, is 90% as strong as the strongest, so a small error could make them change places. No line or strength counts as a value, since the structure is unstable.", "The Born charges, as means over directions and each element's atoms, are 1.06 for Na, 6.16 for Ti, 3.39 for Si and −1.99 for O. A line's dipole needn't follow from the mean Born charges, since their principal values run from 4.62 to 9.24 for Ti and from −7.72 to −0.91 for O.", "An imaginary frequency means that in r²SCAN the crystal would distort along that vibration. Moving the atoms along the vibration at 390i cm⁻¹ would lower the space group to I4."]}, "run_times": {"this_property": ["r²SCAN DFPT Γ-point phonons, permittivity and Born charges with their ground state (36 atoms, 3×3×3 k-mesh, further k-points of its own for the field's response): 76 s on 16 vCPUs (Intel Xeon)."]}}